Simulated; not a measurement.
{"formula": "Fe15GaAl4", "space_group": "P4/mmm", "property": "Bader charges", "method": {"name": "r²SCAN, with Bader's analysis of the density", "program": "our DFT code", "known_error": "In our tests on over 100 crystals, our DFT code's and VASP's mean charges of an element differed by 0.01 e in the median, and by about 0.3 e at most, in perchlorates, where our DFT code's match a calculation with all the electrons."}, "notes": ["Sites are numbered by element in the order of the structure's list, and are given only where an element's atoms differ by 0.05 e or more.", "A Bader charge is not an oxidation state: in a salt it's usually smaller, and in an alloy it also counts how the atoms share the space.", "Our own script averages the atoms' charges, and gives any maximum of the density on a bond between two like atoms of a non-metal or metalloid to those atoms.", "Electrons between the atoms, as in an electride, count as an atom's unless the density has a maximum there.", "The remaining notes are on the crystal's structure and ground state.", "r²SCAN puts the magnetic metals Cr, Fe and Co too low in energy beside many of their compounds, so one that has been made can seem unstable, most of all where that element is among its competing phases.", "r²SCAN can give a metal moments that are too large, or that the real one lacks, and can choose the wrong order."], "values": {"mean_charges_e": {"Fe": -0.36, "Ga": -0.1, "Al": 1.39}, "charges_of_unlike_sites_e": {"Fe1": 0.02, "Fe2": -0.48, "Fe3": -0.41, "Fe4": -0.42, "Fe5": -0.23, "Fe6": -0.48}, "mean_basin_volumes_Å3": {"Fe": 13.2, "Ga": 13.0, "Al": 7.6}}, "structure": {"cell": {"a": 3.661, "c": 18.03}, "sites": [["Fe", "1a", 0, 0, 0], ["Fe", "2e", 0, 0.5, 0.5], ["Fe", "2g", 0, 0, 0.1999], ["Fe", "2g", 0, 0, 0.4], ["Fe", "4i", 0, 0.5, 0.1001], ["Fe", "4i", 0, 0.5, 0.3], ["Ga", "1c", 0.5, 0.5, 0], ["Al", "2h", 0.5, 0.5, 0.2002], ["Al", "2h", 0.5, 0.5, 0.4]], "relaxed_in": "r²SCAN", "starting_structure": "a calculated one from the Alexandria database"}, "ground_state": {"method": "r²SCAN", "program": "our DFT code", "energy_above_hull_meV_per_atom": 10, "magnetic_order": "ferromagnetic"}, "run_times": {"this_property": ["Our DFT code, r²SCAN single point with Bader charges (20 atoms, 900 k-points, spin-polarised): 2.1 min on 16 vCPUs (AMD EPYC)."]}}